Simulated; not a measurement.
{"title": "A matched pair for the selective deposition of Mo: MoO₂Cl₂, with no inhibitor, on Mo(110) and on chlorinated HfO₂", "precursor": "MoO₂Cl₂ [dichlorodioxomolybdenum]", "co-reactant": "H₂ [hydrogen]", "series": ["Selective deposition: each precursor, with no inhibitor, on two surfaces. The first is bare Mo(110), and the second is chlorinated monoclinic HfO₂(-111), with 2.3 terminal Cl and 6.9 bridging Cl per nm²", "Selective deposition: MoO₂Cl₂ [dichlorodioxomolybdenum], with no inhibitor, on two surfaces. The first is bare Mo(110), and the second is each member in turn"], "method": "Plane-wave PAW DFT, on periodic slabs. Learned potentials quenched any glass and proposed the poses and paths, and r²SCAN+rVV10 refined the lowest, so it gives the structures, bond lengths and charges. The other functionals' energies are single points on those structures, with hybrids only where the slab has a gap. A lower pose or path may exist, and only a few sorts of first reaction were searched.", "known_errors": "Such calculations failed our test of whether they predict a measured selectivity. A kinetic rule, which we fixed beforehand, turned their energies into a call of growth on one surface, on the other, or with no selectivity. It was right for 22 of 50 published cases (44%), where always saying “no selectivity” is right for 25. Of the 25 selective cases it got 6 and had 3 backwards, and it called 9 of the other 25 selective. Where all the functionals agreed it was right for 19 of 38. On 24 further cases it got 11, as does that same guess. This tests the slabs, the energies and that rule together, and says nothing of any one energy's accuracy. The simpler comparisons of rates that are given here weren't tested themselves, and neither they nor the methods' agreement should be read as a forecast of whether or where a film grows. Each surface is one small, ideal patch, which is taken to stay as it is. A rate is that of the most reactive site that was found, however scarce, so a face with few such sites can seem as reactive as one with many. Steps, grain boundaries, dirt, later reactions, the precursor's decomposition in the gas and the growth of nuclei are left out, so a ratio of first steps' rates isn't a film's selectivity. This method's transition states missed our check against measurements: r²SCAN+rVV10 put 18 of 19, mostly of small molecules on silicon and metals, lower against the gas than experiments do, and was off by 0.38 eV on average (76% of their mean size, or 3.7 decades in a rate at 250 °C), and rev-vdW-DF2 by 0.30 eV (59%). A second check judged r²SCAN+rVV10's mean errors by pass marks that we fixed beforehand. Its measurements are mostly of small molecules, and its desorptions mostly of weakly bound ones, near 200 K. The 55 free-energy barriers to desorption from metals were 22% off, mostly too high, which passes, but is no better than guessing one value for all (rev-vdW-DF2 was 30% off, mostly too low, and misses). Without Au and Ag r²SCAN+rVV10's error is 32%, which would miss. The 31 on bare oxides and graphite were 18% off, which passes (rev-vdW-DF2 was 29% off, and misses). The 20 prefactors of desorption were 1.5 decades off, mostly too high, which only just passes, but is no better than guessing one value for all. The 16 free-energy barriers to a first reaction on metals were 26% off, mostly too low, which misses (rev-vdW-DF2 was 26% off, mostly too low, and misses). The 14 free-energy barriers to a layer's decomposition on metals were 51% off, mostly too high, which misses, and is no better than guessing one value for all (rev-vdW-DF2 was 50% off, and misses). The worst was four times too high, in a perfect layer that left its fragments no free site, and 3 more layers gave no value. The 10 chances that a precursor reacts at a collision were 4.2 decades off, too high in 8, which misses, and is no better than guessing one value for all (rev-vdW-DF2 was 4.0 decades off, too high in 8, and misses). About half of those references are our estimates from the dose that saturates a face, whereas the calculation is for its best site. The 12 chances that H₂ or CH₄ reacts at a collision with a metal were 1.6 decades off, too high in 12, which passes (rev-vdW-DF2 was 1.0 decades off, too high in 10, and passes). The 43 full layers' densities were 27% off, which misses. On metals the outcome was right for 42 of 43 molecules that react on heating, and 18 of 27 that leave whole, which misses. Another 5 of its slowest cases hadn't ended. No rate was checked for a precursor of Mo, Ru or Hf, on a native oxide, or for any precursor on a layer.", "definitions": "Energies are electronic ones, in eV, with no zero-point term. A binding energy, a top and a reaction energy count from the surface and the molecule apart, and are negative where they lie lower. A reaction's top is its highest saddle, or what stands in for one, and its products may lie higher still. Its barrier is that top above the whole molecule's bound state, as it's given. No barrier was searched between that state and the gas or a path's start, so the desorption barrier is taken as the binding's size. A reaction's values are those of the site where its path was followed, and its product may lie lower at another. A table of the fastest reaction's rates takes each method's own fastest at each temperature. A star marks what is bound to the surface, and ·H a molecule or ligand that has taken up a hydrogen.", "rates": {"about": "Rates are by transition-state theory, from each named method's energies on r²SCAN+rVV10's structures, with a value for each temperature. The spread is the range of the methods' logarithms. rev-vdW-DF2 and optB88-vdW are close kin, so their agreement shows little. Gases are ideal, with their translation, rigid rotation, symmetry number and spin. Calculated vibrations are r²SCAN+rVV10's harmonic ones, of the whole molecule and of the surface's light atoms that it engages. A small imaginary one counts as real, and any under 50 cm⁻¹ is raised to that. Estimated vibrations come from a rule of ours, which turns a gas's rigid motions into soft vibrations and is fitted to calculated ones, so their prefactors are only typical ones. On 919 calculated states, most of them outside that fit, it misses the free energy's thermal part by 12% on average (about 13-fold in a rate at 280 °C), and by far more with bulky ligands, so it's shifted to match a like calculated state where there is one. Every site is taken to cover 0.2 nm², to match the calculated one, to ignore its neighbours and to trap each molecule that strikes it while it's empty. Desorption follows from that by detailed balance. “At once” marks a constant over kT/h, about 10¹³ s⁻¹, where this theory fails and no spread is given. A reaction's rate is how fast an unreacted site is converted for good, if that were its only reaction. A product can fall back until its by-product leaves, or until a further step uses it up, which is assumed to take a second. Only the time that a site spends unreacted is counted, so a rate can exceed that step's. A reaction with no barrier, whose product lies below the bound molecule, is taken straight from the gas, with no wait as that molecule, so its rate is an upper limit. An H atom that splits off an arriving molecule on a metal is assumed not to return. The rate includes the wait for a molecule, so it can't exceed the collisions, and methods that all reach that limit may still differ on the barrier. Tunnelling, other conformers and a weakly bound molecule's free gliding are left out, so the spread isn't the whole error. These are single steps on an ideal face, and not rates of growth.", "celsius": [250, 400, 550], "pressures_Pa": {"precursor": 10, "co-reactant": 100}}, "surfaces": {"Mo(110)": {"is": "bare Mo(110)", "work_function_eV": {"r²SCAN+rVV10": 4.74}}, "chlorinated HfO₂": {"is": "chlorinated monoclinic HfO₂(-111), with 2.3 terminal Cl and 6.9 bridging Cl per nm²", "note": "Its Cl are crowded, as close as about 3 Å, so taking one off also releases strain.", "slab's_band_edges_from_the_vacuum_eV": {"r²SCAN+rVV10": {"highest_filled": -7.85, "lowest_empty": -4.2}, "HSE06-D3(BJ)": {"highest_filled": -8.45, "lowest_empty": -3.81}}}}, "precursor_on_the_clean_surfaces": {"Mo(110)": {"cell": "1.12 nm², 64 atoms before the gas, 3×3 k-points and 540 eV", "doubts": ["Some of these results are doubtful; see the notes after them."], "whole_molecule": {"held_by": "4 bonds between its Mo and the face's Mo, 4 bonds between its O and the face's Mo and 5 bonds between its Cl and the face's Mo", "shortest_distances_Å": {"its Mo to the face's Mo": 2.39, "its O to the face's Mo": 1.91, "its Cl to the face's Mo": 2.51}, "its_most_stretched_bond": "Mo–Cl, by 27%", "bader_charge_of_the_bound_molecule_e": -2.42, "binding_energy_eV": {"r²SCAN+rVV10": -5.06, "rev-vdW-DF2": -4.54, "optB88-vdW": -4.52, "spread": "0.54 eV (11%)"}, "vibrations": "calculated", "desorption": {"log10_prefactor_per_second_at_400_C": 17.6, "log10_rate_constant_per_second": {"r²SCAN+rVV10": [-30.1, -19.5, -12.7], "rev-vdW-DF2": [-25.1, -15.5, -9.5], "optB88-vdW": [-24.9, -15.4, -9.4], "spread": [5.2, 4.1, 3.3]}}}, "fastest_reaction_by_r²SCAN+rVV10_at_400_C": {"equation": "MoO₂Cl₂ → MoO₂Cl* + Cl*", "doubts": ["Some of these results are doubtful; see the notes after them."], "sort": "scission of its Mo–Cl bond", "bader_charge_of_the_gas's_atoms_at_its_end_e": -2.71, "reaction_energy_eV": {"r²SCAN+rVV10": -5.98, "rev-vdW-DF2": -5.35, "optB88-vdW": -5.3, "spread": "0.68 eV (11%)"}, "vibrations": "calculated", "notes_on_the_results": {"doubts": ["No barrier was found on the path to its product, so its rate is an upper limit.", "Its reaction energy is that of a lower form of the product, to which no way was calculated."]}}, "log10_rate_of_the_fastest_reaction_per_site_per_second": {"r²SCAN+rVV10": [4.2, 4.2, 4.1], "rev-vdW-DF2": [4.2, 4.2, 4.1], "optB88-vdW": [4.2, 4.2, 4.1], "spread": [0.0, 0.0, 0.0]}, "other_reactions": [{"equation": "MoO₂Cl₂ → MoOCl* + O* + Cl*, in which further bonds part too", "doubts": ["Some of these results are doubtful; see the notes after them."], "r²SCAN+rVV10": {"top_eV": -5.16, "reaction_energy_eV": -6.15}, "notes_on_the_results": {"doubts": ["Another proposed path, which might be lower, came to nothing in DFT.", "One of its bonds parts where no saddle was located, so its saddle is that of another stage.", "Bonds other than its own changed too, and the energies include that."]}}], "notes_on_the_results": {"doubts": ["The bound molecule has a bond far longer than in the gas (Mo–Cl, by 27%), so it's only loosely called whole.", "The single point of the bound molecule has a force of 0.18 eV/Å, where the run that made its structure had 0.02. That run had no spin, and the single point has moments."]}}, "chlorinated HfO₂": {"cell": "1.31 nm², 120 atoms before the gas, 1×1 k-points and 540 eV", "whole_molecule": {"held_by": "no bond or hydrogen bond, going by distances", "shortest_distances_Å": {"its Mo to the face's Cl": 3.36}, "bader_charge_of_the_bound_molecule_e": -0.01, "binding_energy_eV": {"r²SCAN+rVV10": -0.47, "rev-vdW-DF2": -0.38, "optB88-vdW": -0.53, "HSE06-D3(BJ)": -0.66, "ωB97M-V": -0.52, "spread": "0.28 eV (60%)"}, "vibrations": "calculated", "desorption": {"log10_rate_constant_per_second": {"r²SCAN+rVV10": ["at once", "at once", "at once"], "rev-vdW-DF2": ["at once", "at once", "at once"], "optB88-vdW": [12.5, "at once", "at once"], "HSE06-D3(BJ)": [11.3, 12.4, 13.1], "ωB97M-V": [12.6, "at once", "at once"]}}}, "fastest_reaction_by_r²SCAN+rVV10_at_400_C": {"equation": "Cl* + MoO₂Cl₂ → MoO₂Cl₃*, bound by one of its O in the place of that Cl", "doubts": ["Some of these results are doubtful; see the notes after them."], "sort": "insertion of its Mo=O into the face's bond to Cl", "lengths_at_its_top_Å": {"Cl–Hf, parting": 2.62, "Mo–Cl, forming": 2.75, "O–Hf, forming": 2.85}, "bader_charge_of_the_gas's_atoms_at_its_end_e": -0.26, "barrier_eV": {"r²SCAN+rVV10": 0.61, "rev-vdW-DF2": 0.66, "optB88-vdW": 0.66, "HSE06-D3(BJ)": 0.61, "ωB97M-V": 0.65, "spread": "0.05 eV (8%)"}, "top_eV": {"r²SCAN+rVV10": 0.13, "rev-vdW-DF2": 0.28, "optB88-vdW": 0.14, "HSE06-D3(BJ)": -0.05, "ωB97M-V": 0.13, "spread": "0.33 eV (254%)"}, "reaction_energy_eV": {"r²SCAN+rVV10": -0.45, "rev-vdW-DF2": -0.34, "optB88-vdW": -0.51, "HSE06-D3(BJ)": -0.6, "ωB97M-V": -0.32, "spread": "0.28 eV (62%)"}, "vibrations": "calculated", "log10_prefactor_per_second_at_400_C": 11.4, "notes_on_the_results": {"doubts": ["By r²SCAN+rVV10 at 400 °C its product mostly falls back, so its rate rests on the assumed further step, and would be higher if that is quicker."]}}, "log10_rate_of_the_fastest_reaction_per_site_per_second": {"r²SCAN+rVV10": [-9.9, -10.6, -11.1], "rev-vdW-DF2": [-11.0, -11.5, -11.8], "optB88-vdW": [-9.3, -10.2, -10.7], "HSE06-D3(BJ)": [-8.4, -9.5, -10.1], "ωB97M-V": [-11.1, -11.6, -11.8], "spread": [2.7, 2.1, 1.7]}}}, "co_reactant_on_the_clean_surface": {"Mo(110)": {"cell": "1.12 nm², 64 atoms before the gas, 3×3 k-points and 510 eV", "whole_molecule": {"held_by": "2 bonds between its H and the face's Mo", "shortest_distances_Å": {"its H to the face's Mo": 1.88}, "its_most_stretched_bond": "H–H, by 17%", "bader_charge_of_the_bound_molecule_e": -0.17, "binding_energy_eV": {"r²SCAN+rVV10": -0.5, "rev-vdW-DF2": -0.4, "optB88-vdW": -0.35, "spread": "0.15 eV (30%)"}, "vibrations": "calculated", "desorption": {"log10_prefactor_per_second_at_400_C": 14.4, "log10_rate_constant_per_second": {"r²SCAN+rVV10": [10.2, 11.2, 11.7], "rev-vdW-DF2": [11.1, 11.9, 12.3], "optB88-vdW": [11.6, 12.3, 12.6], "spread": [1.4, 1.1, 0.9]}}}, "fastest_reaction_by_r²SCAN+rVV10_at_400_C": {"equation": "H₂ → H* + H*", "doubts": ["Some of these results are doubtful; see the notes after them."], "sort": "scission of its H–H bond", "lengths_at_its_top_Å": {"H–H, parting": 1.06}, "bader_charge_of_the_gas's_atoms_at_its_end_e": -0.98, "barrier_eV": {"r²SCAN+rVV10": 0.05, "rev-vdW-DF2": 0.07, "optB88-vdW": 0.08, "spread": "0.03 eV"}, "top_eV": {"r²SCAN+rVV10": -0.45, "rev-vdW-DF2": -0.34, "optB88-vdW": -0.27, "spread": "0.18 eV (40%)"}, "reaction_energy_eV": {"r²SCAN+rVV10": -1.62, "rev-vdW-DF2": -1.41, "optB88-vdW": -1.33, "spread": "0.29 eV (18%)"}, "vibrations": "calculated", "log10_prefactor_per_second_at_400_C": 13.0, "notes_on_the_results": {"doubts": ["By r²SCAN+rVV10 at 400 °C its H could return within a second, so its rate holds only if that H is carried off."]}}, "log10_rate_of_the_fastest_reaction_per_site_per_second": {"r²SCAN+rVV10": [6.2, 6.2, 6.1], "rev-vdW-DF2": [6.2, 6.1, 6.0], "optB88-vdW": [6.2, 6.0, 5.9], "spread": [0.0, 0.2, 0.2]}}}, "comparison": {"about": "These are calculated steps on ideal slabs, and no forecast of whether or where a film grows, even where the methods agree. A rule that we built on such steps called 22 of 50 published cases of selective deposition rightly (44%), where always saying “no selectivity” gets 25. What follows comes from the same states as the rates above. The precursor's uptake is how often an empty site gains it for at least a second. Where the bound molecule stays that long, every collision is assumed to count, less any that a calculated saddle before that state turns back. Otherwise it's the collisions times the chance of its likeliest reaction that leaves its central atom there. It has a range where a product can fall back or carry that atom off, or where the whole molecule, if it ignored its neighbours, would fill most sites but leaves within a second, as the further step that uses that state up takes a second or no time. Where r²SCAN+rVV10 has a by-product leave within that second, its calculated exit is the further step, and gives no range.", "log10_of_the_precursor's_uptake_on_Mo(110)_over_that_on_chlorinated HfO₂": {"r²SCAN+rVV10": ["7.5 to 14.1", "6.9 to 14.8", "6.5 to 15.2"], "rev-vdW-DF2": ["8.8 to 15.2", "8.0 to 15.6", "7.4 to 15.9"], "optB88-vdW": ["7.5 to 13.5", "6.9 to 14.3", "6.5 to 14.8"], "spread": [1.7, 1.3, 1.1]}, "at_400_C": "By r²SCAN+rVV10, on Mo(110) the precursor binds by 5.1 eV and stays, and is assumed to be taken up at every collision, which is an upper limit, as any barrier on its way in is left out. On Mo(110) its bound state already has a bond far longer than in the gas, and so is partly reacted. On chlorinated HfO₂ the precursor is taken up by reacting (Cl* + MoO₂Cl₂ → MoO₂Cl₃*, bound by one of its O in the place of that Cl), at under 10^-10 s⁻¹, or at about 10^-3 s⁻¹ if that product, which can fall back, is used up at once. Its calculated uptake is at least tenfold faster on Mo(110) by all 3 methods."}, "run_times": {"about": "Measured hours of all the calculations that this pair draws on, most of which other records share. A card is a GPU.", "programs": ["dft", "dft", "PET-MAD-S 1.6.0", "simple-dftd3 1.7"], "r²SCAN+rVV10": {"core_hours": 258.98}, "rev-vdW-DF2": {"core_hours": 18.15}, "optB88-vdW": {"core_hours": 19.79}, "HSE06-D3(BJ)": {"core_hours": 26.81}, "ωB97M-V": {"core_hours": 138.73}, "searches, and other runs": {"core_hours": 52.26, "card_hours": 0.03}}}